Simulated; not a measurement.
{"formula": "SrNiIrAs2", "space_group": "I-4m2", "property": "optical response and colour of a metal", "method": {"name": "r²SCAN", "program": "dft", "known_error": "In our tests on 21 metals, its reflectance near 633 nm missed the measured one by 4 percentage points in the median, but by 19 to 28 in copper, TiN and AuAl₂, and in an earlier test by 38 in VN."}, "notes": ["The spectrum is that of independent particles, without local fields or spin–orbit coupling. The free electrons' damping isn't calculated, but taken as 0.1 eV. The transitions between bands are smeared by 0.1 eV, and their lifetimes, which would smooth peaks and dips, are left out.", "A reflectance is a flat surface's at normal incidence, and the colour is that of its mirror reflection in daylight. They and ε are means over polarisations. The film is free-standing and has that mean ε, and the sunlight is AM1.5G. The sphere is far smaller than the wavelength, and a value for a range is a mean over photon energy. The dip is the lowest clear local minimum from 390 to 750 nm, and its place is only rough.", "These are the figures of the magnetic order that is given, and can change much with that order. The plasma energy and colour can be far off if the moments are false.", "The lowest plasmon is taken as the first energy at which ε₁ rises through zero with an ε₂ under 2, or under 5 if that zero is sharp. The strongest peak of energy loss can lie far higher. Over 8 eV ε₁ often grazes zero, so the plasmon can be many eV wide, and another zero could have counted. Its energy hasn't been tested against measurement.", "The remaining notes are on the crystal's structure and ground state.", "r²SCAN can give a metal moments that are too large, or that the real one lacks, and can choose the wrong order."], "caution": "The crystal's structure or ground state is in some doubt; see the notes after the results.", "structure": {"cell": {"a": 4.01, "c": 12.069}, "sites": [["Sr", "2a", 0, 0, 0], ["Ni", "2c", 0, 0.5, 0.25], ["Ir", "2d", 0, 0.5, 0.75], ["As", "4e", 0, 0, 0.3623]], "relaxed_in": "r²SCAN", "starting_structure": "a calculated one from the Alexandria database"}, "values": {"unscreened_plasma_energy_of_free_electrons_eV": 4.29, "least_unscreened_plasma_energy_over_polarisations_eV": 4.23, "polarisation_of_plasmon_and_onset": "none, as they are those of the mean ε", "lowest_plasmon_eV": 15.85, "interband_onset_eV": null, "reflectance_percent": {"450 nm": 35, "550 nm": 37, "633 nm": 48, "650 nm": 49}, "permittivity_at_633_nm": {"ε1": -1.2, "ε2": 11}, "dip_in_reflectance": {"wavelength_nm": 400, "reflectance_percent": 33}, "interband_ε2": {"0.5 eV": 41, "0.75 eV": 29, "1 eV": 22, "1.25 eV": 18, "1.5 eV": 13, "2 eV": 9.9, "3 eV": 8.0, "5 eV": 6.7}, "plasmonic_quality_−ε1/ε2_at_633_nm": 0.12, "colour_CIELAB": {"L*": 69, "a*": 7, "b*": 6, "C*": 9}, "sunlight_absorbed_by_an_opaque_piece_percent": 47, "daylight_through_a_10_nm_film_percent": 44, "width_of_hyperbolic_range_eV": 0.0, "absorption_of_a_small_sphere_in_water_um2_per_um3": {"400 to 700 nm": 22, "700 to 1350 nm": 9.0}, "mean_interband_ε2_from_800_to_2500_nm": 23}, "ground_state": {"method": "r²SCAN", "program": "dft", "energy_above_hull_meV_per_atom": 67, "magnetic_order": "ferromagnetic", "kind_of_order_is_decided_in_this_method": false}, "notes_on_the_results": {"notes": ["The free electrons' plasma energy is 4.29 eV (4.3 across c and 4.2 along c). The mean ε₁ first rises through zero at 2.14 eV, but with an ε₂ of 8.8 that is too damped to count as a plasmon. The lowest zero that is sharp, or has little loss, is the plasmon at 15.85 eV.", "The mean ε₂ of the transitions between bands is already over 1 at 0.3 eV, the lowest energy that is looked at, so no onset is given. A clear window, in which it stays under 1 just above the plasmon, is looked for only where the plasmon lies under 5 eV.", "At 633 nm, by axis, ε is 0.13 + 13i across c and −4.0 + 6.2i along c. Depending on the polarisation, it reflects 46% across c and 52% along c, a contrast of 6 points.", "Between 0.5 and 5 eV, a small sphere of it in water absorbs with its most prominent peak at 2.12 eV, where its cross-section for each volume is 27 μm² per μm³ and ε is −1.9 + 4.6i for the polarisation that absorbs most. By 5 eV that cross-section has risen further, to 56. The sphere's plasmon needs ε₁ near −3.5 and a small ε₂.", "From 3.51 eV to 4.76 eV, ε₁ is negative for one polarisation and positive for another, and that is the widest of several such stretches. But to count as hyperbolic it has to be larger in size than ε₂ in both, and no such range is 0.05 eV wide. Within that stretch it comes nearest at 3.68 eV, where ε is −1.0 + 8.9i across c and 5.5 + 5.2i along c.", "The remaining notes are on the crystal's structure and ground state.", "The magnetic order is undecided, since the lowest states are too close to rank with confidence."]}, "run_times": {"this_property": ["r²SCAN single point with independent-particle optics (5 atoms, 864 k-points, 84 bands, k·p interpolation between the k-points, spin-polarised): 2.6 min on 4 vCPUs (AMD EPYC)."]}}